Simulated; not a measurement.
{"series": "Capture at the (0/-1) level of defects on a site of In in zinc-blende InP", "what_changes": "the atom that is put in", "about": "These values are gathered from the members' own records, and the series may have further members that aren't given here. A pair of members is compared in the methods that have both. The methods disagree on it if two put it in opposite orders, each by more than any stated margin, and it's otherwise too close to tell if one is within that margin. Signs are counted likewise. A percentage is null where the mean size is within the margin. Agreement between methods doesn't show that they're right.", "quantities": [{"quantity": "the level above the valence band, in eV"}, {"quantity": "the mean of the two charges' relaxation energies, in eV", "methods_and_checks": ["DFT, in supercells of 120 to 224 sites, with the screened hybrid HSE06, r²SCAN with 1/ε∞ of exact exchange (DD-r²SCAN), the middle-range hybrid HISS and plain r²SCAN. Each has its own band edges and its own curves, along the line between the two charges' minima. A small v is a vacancy. These missed their lab check: 20 in HSE06, mostly in GaN, were too large by 0.17 eV on average (53% of their mean), as an offset and not a factor, though changes within a host were good to 28%."], "members": [{"member": "Li_In", "note": "Its own record has further notes. HSE06's and DD-r²SCAN's rest on an extended curve. In HSE06 and DD-r²SCAN the relaxation energy of Li_In(-1) is from a calculated point that the curves leave out, where the carrier has partly spread. In HISS the relaxation energy of Li_In(0) is from a calculated point that the curves leave out, where the carrier has partly spread."}, {"member": "Na_In", "note": "Its own record has further notes. HSE06's, DD-r²SCAN's and r²SCAN's rest on an extended curve. In HISS the relaxation energy of Na_In(0) is from a calculated point that the curves leave out, where the carrier has partly spread."}, {"member": "Cr_In", "r²SCAN": 0.16}, {"member": "Mn_In", "note": "Its own record has further notes. HISS's rests on an extended curve.", "HSE06": 0.06, "DD-r²SCAN": 0.07, "HISS": 0.07, "r²SCAN": 0.07}, {"member": "Fe_In", "note": "Its own record has further notes.", "DD-r²SCAN": 0.11, "r²SCAN": 0.09}, {"member": "Ni_In", "note": "Its own record has further notes."}, {"member": "Cu_In", "DD-r²SCAN": 0.09, "r²SCAN": 0.07}, {"member": "Ru_In", "r²SCAN": 0.16}, {"member": "Rh_In", "note": "Its own record has further notes."}, {"member": "Pd_In", "note": "Its own record has further notes.", "DD-r²SCAN": 0.16}, {"member": "Ag_In", "HSE06": 0.11, "DD-r²SCAN": 0.11, "HISS": 0.16, "r²SCAN": 0.08}, {"member": "Ir_In", "note": "Its own record has further notes.", "DD-r²SCAN": 0.16}, {"member": "Pt_In", "note": "Its own record has further notes.", "r²SCAN": 0.16}, {"member": "Au_In", "note": "Its own record has further notes.", "r²SCAN": 0.11}]}, {"quantity": "the classical barrier to capturing an electron, in eV, where the level is in the gap and the curves give one under 2.5", "methods_and_checks": ["DFT, in supercells of 120 to 224 sites, with the screened hybrid HSE06, r²SCAN with 1/ε∞ of exact exchange (DD-r²SCAN), the middle-range hybrid HISS and plain r²SCAN. Each has its own band edges and its own curves, along the line between the two charges' minima. A small v is a vacancy. These missed their lab check: half of 16 in HSE06 were 0.12 to 2.3 eV where the measured activation energy is under 0.09, so a high one doesn't show that the real capture is slow."], "members": [{"member": "Li_In", "note": "Its own record has further notes."}, {"member": "Na_In", "note": "Its own record has further notes. DD-r²SCAN's rests on an extended curve."}, {"member": "Cr_In", "note": "HSE06's, DD-r²SCAN's, HISS's and r²SCAN's rest on an extended curve.", "r²SCAN": 0.0}, {"member": "Mn_In", "note": "Its own record has further notes. HSE06's, DD-r²SCAN's and r²SCAN's rest on an extended curve."}, {"member": "Fe_In", "note": "Its own record has further notes."}, {"member": "Ni_In", "note": "Its own record has further notes. HSE06's, DD-r²SCAN's and r²SCAN's rest on an extended curve."}, {"member": "Cu_In", "note": "HSE06's and r²SCAN's rest on an extended curve."}, {"member": "Ru_In", "note": "HISS's rests on an extended curve.", "HSE06": 0.02, "DD-r²SCAN": 0.0, "HISS": 0.04}, {"member": "Rh_In", "note": "Its own record has further notes.", "r²SCAN": 0.06}, {"member": "Pd_In", "note": "Its own record has further notes. HSE06's, DD-r²SCAN's, HISS's and r²SCAN's rest on an extended curve."}, {"member": "Ag_In", "note": "HSE06's, DD-r²SCAN's, HISS's and r²SCAN's rest on an extended curve."}, {"member": "Ir_In", "note": "Its own record has further notes.", "HSE06": 0.03, "r²SCAN": 0.0}, {"member": "Pt_In", "note": "Its own record has further notes. HSE06's, DD-r²SCAN's and r²SCAN's rest on an extended curve."}, {"member": "Au_In", "note": "Its own record has further notes. HSE06's, DD-r²SCAN's, HISS's and r²SCAN's rest on an extended curve."}]}, {"quantity": "the classical barrier to capturing a hole, in eV, where the level is in the gap and the curves give one under 2.5"}]}